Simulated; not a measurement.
{"step": "CH3CHCH2* → CH3CHCH* + H*", "face": "NiSi₂(111)", "about": "Part of a network of reactions for the thermal atomic layer deposition of NiSi2 on itself. The slab was cut from the crystal at rev-vdW-DF2's lattice (a = 5.437 Å), and is 10.9 Å thick, with its lowest 50% of atoms held and Si outermost. In rev-vdW-DF2 it had the lowest surface energy of 18 endings of 9 low-index faces that aren't polar, each in its smallest cell, at chemical potentials midway between those of the film's equilibria with its two neighbouring solids. In rev-vdW-DF2's tests of this slab with Cl, CO and an adatom, a finer k-mesh than the energies' moved an energy of adsorption by up to 0.02 eV (2.5%), a wider cell (where the site was the same) by 0.009 eV (1.1%), and more held layers by 0.01 eV (1.2%), where the percentages are of those energies' mean size.", "method": "Plane-wave PAW DFT in our DFT code. rev-vdW-DF2 made the structures and vibrations, from starts that learned potentials proposed, and r²SCAN+rVV10, optB88-vdW and RPBE are single points on those structures. optB88-vdW is close kin to rev-vdW-DF2, so their agreement shows little, and RPBE has no dispersion, so it binds large fragments too weakly. A star marks what is adsorbed. Each fragment is alone in its cell on a clean face, where a film that grows is crowded and rough. Energies are electronic, with no zero-point energy unless they say so. The slab is Ni36Si72, with its lowest 54 atoms held, in a cell of 1.15 nm² by 27.5 Å, with a dipole correction. Its k-mesh is 2×2 shifted for structures and 3×3 shifted for energies, which are extrapolated from a Gaussian smearing of 0.2 eV. Each energy had a search for lower electronic states. rev-vdW-DF2's also tested for a magnet, and the other methods have spin only where it found one. Wavenumbers are with the slab held still, so by the reduced mass the stretch of a bond to one of its atoms is too low, by up to about half where that atom is much the lighter. Reactants and products are each at their lowest found, and apart, from runs that aren't among those timed here. Free molecules and solids were relaxed in rev-vdW-DF2 too, in cells and meshes of their own, and each method has one cutoff for them and the slab. Atoms count as bonded within 1.22 times the sum of their covalent radii plus 0.1 Å, and hollows of different stacking aren't told apart.", "search": "The learned potential PET-MAD began 18 scans and 40 guesses with the bonds half made, and refined the lowest, which it also tried at 24 other places. Another learned potential climbed from 32 copies of the lowest tops. DFT tried 2 of the lowest paths, and a lower one may exist. Moves between sites and conformers are taken to be faster than the step. One calculator jumped between all these structures, which is the likely cause of any warning on its trajectory's energy.", "known_errors": ["Against 15 barriers of small molecules on Ru, Rh, Ir and NiAl, derived from measurements (three are those of functionals that match molecular beams, one of them RPBE), the mean absolute error was 0.41 eV (46% of the mean size) in rev-vdW-DF2, 0.50 (55%) in r²SCAN+rVV10, 0.35 (39%) in optB88-vdW and 0.16 (18%) in RPBE. On average rev-vdW-DF2 put the 7 from the gas 0.56 eV (77%) too low, the 5 splittings on the surface 0.29 eV (31%) too low and the 3 recombinations 0.28 eV (22%) too high. In rev-vdW-DF2, 29 differences between them of over 0.2 eV (0.87 on average) were 58% off, and 86% had the right sign. So rev-vdW-DF2 missed our pass mark (0.2 eV and 25%, with differences under 50% off and 85% right in sign). RPBE met it. Trends between faces are barely tested. No measured case had a halogen, a precursor or a large ligand, or was on Mo or a silicide.", "A random 162 steps were searched again on PET-MAD alone, about three times as hard and from another seed. In rev-vdW-DF2 its top was over 0.1 eV lower (about 14% of a typical barrier) in 24, and that much higher in 11. Only 10 of the lower ones were converged saddles that lead to the products, and those were at most 0.5 eV lower.", "As a test of the program alone, VASP made r²SCAN+rVV10 single points on the same structures for 1099 steps of smaller fragments without spin. Its barriers differed from our DFT code's by a mean 0.004 eV (0.6% of their mean size), and by at most 0.03."], "outcome": "The top is a saddle that was converged on DFT's forces, with a negative curvature along its mode. DFT relaxations from its two sides gave the structures before and after it. Those could stop at 0.05 eV/Å, so either may be a shelf and no true minimum.", "top_above_the_reactants_eV": {"rev-vdW-DF2": 1.34, "r²SCAN+rVV10": 1.37, "optB88-vdW": 1.42, "RPBE": 1.46, "range": "0.12 eV, 9% of their mean size (0.08 eV without RPBE)"}, "top_above_the_free_molecule_eV": {"rev-vdW-DF2": 0.27, "r²SCAN+rVV10": 0.14, "optB88-vdW": 0.32, "RPBE": 1.13, "range": "0.99 eV, 213% of their mean size (0.18 eV without RPBE)", "signs": "agree"}, "reaction_energy_eV": {"rev-vdW-DF2": 0.3, "r²SCAN+rVV10": 0.2, "optB88-vdW": 0.26, "RPBE": 0.08, "range": "0.22 eV, 105% of their mean size (0.10 eV without RPBE)", "signs": "agree"}, "rates": {"about": "By transition-state theory, at kT/h over the highest in free energy of the top and the two sides, with no tunnelling, diffusion or count of equivalent paths. Where two fragments meet, a constant is per site, and is to be multiplied by both coverages. The adsorbate's atoms vibrate harmonically on a rigid slab, with imaginary modes and those under 50 cm⁻¹ raised to that, which understates the entropy of what is loosely bound.", "°C": [200, 300, 400], "forward": {"rev-vdW-DF2_zero_point_change_to_the_top_eV": -0.18, "rev-vdW-DF2_prefactor_over_the_top_at_300_°C_per_s": "6.1e+12", "log10_rate_constant_per_s": {"rev-vdW-DF2": [0.4, 2.6, 4.2], "r²SCAN+rVV10": [0.1, 2.4, 4.0], "optB88-vdW": [-0.5, 1.9, 3.6], "RPBE": [-0.9, 1.6, 3.3], "range": [1.3, 1.0, 0.9], "range_without_RPBE": [0.9, 0.7, 0.6]}}, "backward": {"rev-vdW-DF2_zero_point_change_to_the_top_eV": -0.07, "rev-vdW-DF2_prefactor_over_the_top_at_300_°C_per_s": "3.9e+11", "log10_rate_constant_per_s": {"rev-vdW-DF2": [1.2, 3.0, 4.3], "r²SCAN+rVV10": [-0.1, 1.9, 3.4], "optB88-vdW": [-0.1, 1.9, 3.4], "RPBE": [-2.4, 0.0, 1.7], "range": [3.6, 3.0, 2.6], "range_without_RPBE": [1.3, 1.1, 0.9]}}, "from_the_gas": {"about": "Of an ideal gas that is trapped at every collision, and then either leaves or takes this step, on 15 sites a nm².", "collisions_per_site_and_s_at_10_Pa": [12000.0, 11000.0, 10000.0], "log10_chance_per_collision": {"rev-vdW-DF2": [-6.8, -6.4, -6.1], "r²SCAN+rVV10": [-5.3, -5.2, -5.1], "optB88-vdW": [-7.3, -6.8, -6.5], "RPBE": [-15.9, -14.0, -12.5], "range": [10.6, 8.8, 7.4], "range_without_RPBE": [2.0, 1.6, 1.4]}}}, "in_rev-vdW-DF2": {"apart": {"CH3CHCH2*": "C to 1 Si (×2)", "CH3CHCH*": "C to 1 Si", "H*": "H to 1 Si"}, "along_the_path": {"before": {"eV_against_the_top_on_the_structures_mesh": -1.34, "parting_C1–H2_Å": 1.1, "bonded": "C to 1 Si (×2)"}, "top": {"eV_against_the_top_on_the_structures_mesh": 0.0, "parting_C1–H2_Å": 1.7, "bonded": "C to 1 Ni and 1 Si; H to 1 Ni and 1 Si; C to 1 Si"}, "after": {"eV_against_the_top_on_the_structures_mesh": -1.02, "parting_C1–H2_Å": 2.91, "bonded": "C to 1 Ni and 1 Si; H to 1 Si; C to 1 Si"}}, "at_the_top": {"bonds_to_the_slab_Å": {"C1–Si(s)": [1.88], "C1–Ni(s)": [2.2], "H2–Si(s)": [1.65], "H2–Ni(s)": [1.79], "C4–Si(s)": [2.0]}, "own_bonds_Å": {"C1–H3": 1.1, "C1–C4": 1.52, "C4–H5": 1.11, "C4–C6": 1.52, "C6–H7": 1.1, "C6–H8": 1.1, "C6–H9": 1.1}, "bader_charge_e": -1.56, "bader_charges_e": {"C1": -0.83, "H2": -0.33, "H3": 0.04, "C4": -0.5, "H5": 0.02, "C6": 0.03, "H7": 0.0, "H8": -0.0, "H9": 0.01}, "work_function_eV": {"clean": 4.74, "with_it": 4.4}, "d_band_centre_of_the_bonded_atoms_when_clean_eV": -2.67, "largest_move_of_a_slab_atom_Å": 0.19, "wavenumbers_cm-1": "623i 74 167 232 270 295 343 484 585 638 869 889 919 1019 1049 1079 1164 1250 1340 1360 1432 1440 2878 2922 2939 2978 3003", "structure_Å": "C1 0.00 0.00 1.30; H2 1.03 -1.26 0.82; H3 0.82 0.00 2.04; C4 -1.23 -0.79 1.72; H5 -2.10 -0.12 1.88; C6 -0.99 -1.66 2.95; H7 -0.69 -1.05 3.82; H8 -0.19 -2.39 2.76; H9 -1.90 -2.22 3.22; Ni(s) 0.29 -0.78 -0.73; Si(s) 0.13 1.45 0.11; Si(s) 2.27 -2.01 0.03; Si(s) -1.74 -1.78 0.07"}}, "notes": ["No barrier was sought between the gas and its adsorbed state."], "run_times": ["a search for a fragment's poses with the learned potential PET-MAD (117 atoms): 932 s on 16 vCPUs (Intel Xeon).", "a search for a step's saddles with the learned potential PET-MAD (117 atoms): 3,362 s on 16 vCPUs (AMD EPYC).", "rev-vdW-DF2 search for a saddle and its ends in our DFT code, with the learned potential PET-MAD choosing the steps (117 atoms): 911 s on 16 vCPUs (AMD EPYC).", "rev-vdW-DF2 relaxation of a slab in our DFT code (108 atoms): 33 s on 16 vCPUs (AMD EPYC).", "rev-vdW-DF2 single point on a slab in our DFT code, with a search for lower electronic states, 3 runs (108 to 117 atoms): 26 to 305 s each on 16 vCPUs (AMD EPYC).", "r²SCAN+rVV10 single point on a slab in our DFT code, with a search for lower electronic states, 2 runs (108 to 117 atoms): 128 to 265 s each on 16 vCPUs (AMD EPYC).", "optB88-vdW single point on a slab in our DFT code, with a search for lower electronic states, 2 runs (108 to 117 atoms): 47 to 88 s each on 16 vCPUs (AMD EPYC).", "RPBE single point on a slab in our DFT code, with a search for lower electronic states, 2 runs (108 to 117 atoms): 45 to 57 s each on 16 vCPUs (AMD EPYC).", "searches for saddles and their ends with a learned potential, and not DFT (117 atoms): 24 s on one shared H100.", "rev-vdW-DF2 force constants of an adsorbate by finite differences in our DFT code, 2 runs (117 atoms): 589 to 738 s each on 16 vCPUs (AMD EPYC)."]}